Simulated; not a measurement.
{"formula": "Mn2B", "space_group": "I4/mcm", "property": "relaxed structure and ground state", "method": {"name": "vdW-DF-cx", "program": "VASP 6.6.1", "in_general": "The crystal is relaxed with density functional theory in VASP, a plane-wave PAW code, using vdW-DF-cx, a nonlocal van der Waals functional, with spin. DFT starts from a learned potential's guess (PET-MAD or PET-OMat) where that lies near the starting structure, and from the starting structure too where the guess goes far. A few collinear magnetic orders are tried wherever a moment survives, and the relaxation keeps the starting symmetry unless such an order lowers it. All this is at 0 K, for perfectly ordered crystals, without zero-point energy, spin–orbit coupling or a Hubbard U. VASP gives the energies, forces and stresses, and our own optimiser moves the atoms and the cell, with the stress corrected for the finite cutoff.", "caveats": ["This functional's exchange is a GGA's, which makes a magnetic insulator's gap far too narrow, or closes it. In our test rev-vdW-DF2 gave NiCl₂ 1.0 eV, where HSE06 gave 4.2."]}, "notes": ["This functional's exchange is a GGA's, which makes a magnetic insulator's gap far too narrow, or closes it. In our test rev-vdW-DF2 gave NiCl₂ 1.0 eV, where HSE06 gave 4.2."], "structure": {"cell": {"a": 5.027, "c": 4.09}, "sites": [["Mn", "8h", 0.1587, 0.6587, 0], ["B", "4a", 0, 0, 0.25]], "relaxed_in": "vdW-DF-cx", "starting_structure": "a measured one from the Crystallography Open Database", "before_relaxation": {"space_group": "I4/mcm", "cell": {"a": 5.148, "c": 4.208}, "sites": [["Mn", "8h", 0.163, 0.663, 0], ["B", "4a", 0, 0, 0.25]]}}, "values": {"volume_Å3_per_atom": 8.61, "density_g_per_cm3": 7.75, "formation_energy_eV_per_atom": -0.472, "band_gap_eV": 0.0, "magnetic_order": "antiferromagnetic", "net_spin_moment_μB_per_formula_unit": 0.0, "largest_atomic_spin_moment_μB": 0.8}, "measured": ["Measured at an unlisted temperature: a = 5.148 Å and c = 4.208 Å (Acta Chemica Scandinavica, 1950; COD 1511237). The relaxed volume is 7.3% smaller. In the measured cell, the relaxed fractional coordinates put every atom within 0.04 Å of its measured place."], "notes_on_the_results": {"notes": ["Relaxed Mn₂B: space group I4/mcm, 6 atoms in the primitive cell, 8.61 Å³ per atom, 7.75 g/cm³", "Neighbours: Mn has 4 B at 2.15 Å and 11 Mn at 2.26 to 2.68 Å. B has 2 B at 2.05 Å and 8 Mn at 2.15 Å.", "Formation energy: −0.472 eV per atom, from antiferromagnetic fcc Mn (space group Fm-3m, not its usual form) and α-rhombohedral B (space group R-3m).", "Magnetism: antiferromagnetic, with no net moment. Spins are opposed in all of the Mn–Mn pairs at 2.26 Å and in all at 2.42 Å. The spins form alternating (110) layers, 1.3 to 2.3 Å apart. The moments within atomic spheres, whose radii are about 0.4 of each atom's shortest bond and so grow with it, are Mn ±0.80 and 0.00 μB. DFT often gives a metal weak moments that the real one lacks, so these may not be real.", "This is the lowest state found from 17 collinear starts. On the structure relaxed from parallel spins, rougher runs with fewer k-points give the states these energies in meV per magnetic atom, by the share of Mn–Mn pairs that are opposed: this order (all at 2.25 Å and all at 2.42 Å), −4.8; all at 2.25 Å, all at 2.42 Å and half at 2.58 Å, −4.2; all at 2.25 Å and none at 2.42 Å (0.3 μB on only half of the Mn), −0.4; no moments, 0. With each relaxed and with the full k-points, this state lies 6.6 meV per magnetic atom below the state without moments. The atoms that count as magnetic here are half of the Mn.", "Band gap (vdW-DF-cx): none, so it is a metal. The density of states at the Fermi level, averaged over about 0.1 eV, is 0.60 per eV per atom."]}, "run_times": {"this_calculation": ["VASP, vdW-DF-cx single point, 21 runs: from 27 s (6 atoms, 8×8×8 k-mesh, light settings) to 14 min (6 atoms, 360 k-points, spin-polarised, light settings) on 16 vCPUs, summing to 62 min.", "The learned potential PET-OMat, finite-difference Hessian to precondition DFT's relaxation, 8 runs (6 atoms): 6 to 10 s each on 4 vCPUs (AMD EPYC), summing to 63 s.", "VASP, vdW-DF-cx relaxation, 8 runs (6 atoms): from 90 s (7×7×7 k-mesh, 4 steps) to 5.9 min (7×7×7 k-mesh, spin-polarised, 6 steps) on 16 vCPUs, summing to 33 min.", "VASP, vdW-DF-cx single point with band energies (6 atoms, 864 k-points, bands at 367 k-points, spin-polarised): 3.9 min on 16 vCPUs (AMD EPYC).", "Together these used 26 vCPU-hours."]}}